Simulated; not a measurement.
{"formula": "LiAgNpCl6", "space_group": "P-31c", "property": "effective masses", "method": {"name": "r²SCAN+rVV10 without spin–orbit coupling or phonons, as the bare bands' conductivity masses, averaged over each edge's carriers at 300 K", "program": "The DFT code and BoltzTraP2 26.3.1"}, "notes": ["A carrier's mass is the harmonic mean over directions.", "The distance to the next band is the least at one k-point, among the states within 0.1 eV of the edge.", "The masses are averaged over magnetic domains.", "The moments are held in their order, which a real crystal may have lost at 300 K. Another order, even of nearly the same energy, can halve or double a heavy mass.", "Values are capped at 50 mₑ. A heavier mass is only rough, and the interpolation's noise can make it far too light.", "In reality an actinide's 5f bands are much changed by spin–orbit coupling and by correlation, which are left out, so the figures for any edge that is made of them are only a rough guide.", "The remaining notes are on the crystal's structure and ground state.", "A partly filled 5f shell has several states in r²SCAN, and a calculation can end in one that is up to 0.1 eV per atom above the lowest, with another gap and another ranking of the magnetic orders.", "The ground state's moments on neptunium are the spins alone, without the orbital moments that spin–orbit coupling brings. The real moments on neptunium, and their order, may be quite different, or they may vanish.", "r²SCAN puts the filled 5f levels of neptunium too high and the empty ones too low, so the real gap may be much wider than r²SCAN's, as it was by 1.5 to 2 eV in our tests of three dioxides.", "With spin–orbit coupling a gap in r²SCAN+rVV10 is usually too narrow, so it needn't be nearer the real one than the gap without.", "r²SCAN+rVV10 can choose the wrong magnetic order, or give one to a crystal that really has none."], "caution": "Some of these results are doubtful; see the notes after them.", "values": {"electron_mass_mₑ": "over 50", "electron_masses_by_direction_mₑ": {"in the ab plane": 49, "along c": "over 50"}, "electron_density_of_states_mass_mₑ": 22, "effective_density_of_conduction_states_at_300_K_per_cm3": 2.6e+21, "distance_to_the_next_conduction_band_of_its_spin_eV": 0.0, "hole_mass_mₑ": 9.5, "hole_masses_by_direction_mₑ": {"in the ab plane": 7.1, "along c": 30}, "hole_density_of_states_mass_mₑ": 6.5, "effective_density_of_valence_states_at_300_K_per_cm3": 4.1e+20, "distance_to_the_next_valence_band_of_its_spin_eV": 0.01}, "structure": {"cell": {"a": 6.514, "c": 11.938}, "sites": [["Li", "2c", "1/3", "2/3", 0.25], ["Ag", "2b", 0, 0, 0], ["Np", "2d", "2/3", "1/3", 0.25], ["Cl", "12i", 0.0069, 0.3501, 0.1276]], "relaxed_in": "r²SCAN+rVV10", "starting_structure": "a calculated one from the Alexandria database"}, "ground_state": {"method": "r²SCAN+rVV10", "program": "dft", "energy_above_hull_meV_per_atom": 0, "magnetic_order": "antiferromagnetic"}, "notes_on_the_results": {"notes": ["Electrons: 48.7 mₑ in the ab plane and 73 along c, with a harmonic mean of 55. Their density-of-states mass, with all bands and valleys, is 21.9 mₑ. Two bands of one spin meet at the edge, to within 5 meV.", "The gap of these bands, 1.60 eV, is well under HSE06's, 3.08, so their edges may be other states than the real ones, or have other shapes.", "The magnetic cell is twice as large as the crystal's primitive cell. That folds the bands, so the next band can be the same one, brought from another wavevector.", "The interpolation failed our checks on a uniform k-mesh of 72 points, so these masses are from one of 210, with any finer points near the band edges.", "The remaining notes are on the crystal's structure and ground state.", "The ground state's band edges weren't searched for again with spin–orbit coupling, so its gap with that may be too wide."], "on_the_method": {"known_error": "We have no test on magnets or on bands as narrow as its electrons' and holes', whose masses depend strongly on the functional, and whose real carriers often hop as small polarons."}}, "run_times": {"this_property": ["r²SCAN+rVV10 single point with band energies, 8 runs (36 atoms, 54 k-points, spin-polarised): from 6.2 min (bands at 37 k-points) to 10 min (bands at 160 k-points) on 32 vCPUs (Intel Xeon), summing to 63 min.", "r²SCAN+rVV10 single point with band energies, 8 runs (36 atoms, 54 k-points, spin-polarised): from 9.2 min (bands at 1 k-point) to 19 min (bands at 197 k-points) on 16 vCPUs (Intel Xeon), summing to 1.8 h.", "BoltzTraP2, band interpolation and Boltzmann transport, 2 runs (36 atoms, 38 bands): 6 s (122 irreducible k-points) and 8 s (667 irreducible k-points) on 4 vCPUs (AMD EPYC).", "Together these used 63 vCPU-hours."]}}